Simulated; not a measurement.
{"title": "A matched pair for the selective deposition of HfO₂: HfCl₄, with SiMe₃(NMe₂) as the inhibitor, on H-covered Ru and on SiO₂", "precursor": "HfCl₄ [hafnium tetrachloride]", "inhibitor": "SiMe₃(NMe₂) [(dimethylamino)trimethylsilane]", "co-reactant": "H₂O [water]", "series": ["Selective deposition: HfCl₄ [hafnium tetrachloride], after SiMe₃(NMe₂) [(dimethylamino)trimethylsilane], on two surfaces. The first is each member in turn, and the second is amorphous SiO₂ with 4.1 OH per nm²"], "method": "Plane-wave PAW DFT, on periodic slabs. Learned potentials quenched any glass and proposed the poses and paths, and r²SCAN+rVV10 refined the lowest, so it gives the structures, bond lengths and charges. The other functionals' energies are single points on those structures, with hybrids only where the slab has a gap. A lower pose or path may exist, and only a few sorts of first reaction were searched. On a layer those were up to three sorts at what is left of the surface, and one attack on the inhibitor.", "known_errors": "Such calculations failed our test of whether they predict a measured selectivity. A kinetic rule, which we fixed beforehand, turned their energies into a call of growth on one surface, on the other, or with no selectivity. It was right for 22 of 50 published cases (44%), where always saying “no selectivity” is right for 25. Of the 25 selective cases it got 6 and had 3 backwards, and it called 9 of the other 25 selective. Where all the functionals agreed it was right for 19 of 38. On 24 further cases it got 11, as does that same guess. This tests the slabs, the energies and that rule together, and says nothing of any one energy's accuracy. The simpler comparisons of rates that are given here weren't tested themselves, and neither they nor the methods' agreement should be read as a forecast of whether or where a film grows. Each surface is one small, ideal patch, which is taken to stay as it is. A rate is that of the most reactive site that was found, however scarce, so a face with few such sites can seem as reactive as one with many. Steps, grain boundaries, dirt, later reactions, the precursor's decomposition in the gas and the growth of nuclei are left out, so a ratio of first steps' rates isn't a film's selectivity. This method's transition states missed our check against measurements: r²SCAN+rVV10 put 18 of 19, mostly of small molecules on silicon and metals, lower against the gas than experiments do, and was off by 0.38 eV on average (76% of their mean size, or 3.7 decades in a rate at 250 °C), and rev-vdW-DF2 by 0.30 eV (59%). A second check judged r²SCAN+rVV10's mean errors by pass marks that we fixed beforehand. Its measurements are mostly of small molecules, and its desorptions mostly of weakly bound ones, near 200 K. The 55 free-energy barriers to desorption from metals were 22% off, mostly too high, which passes, but is no better than guessing one value for all (rev-vdW-DF2 was 30% off, mostly too low, and misses). Without Au and Ag r²SCAN+rVV10's error is 32%, which would miss. The 31 on bare oxides and graphite were 18% off, which passes (rev-vdW-DF2 was 29% off, and misses). The 20 prefactors of desorption were 1.5 decades off, mostly too high, which only just passes, but is no better than guessing one value for all. The 16 free-energy barriers to a first reaction on metals were 26% off, mostly too low, which misses (rev-vdW-DF2 was 26% off, mostly too low, and misses). The 14 free-energy barriers to a layer's decomposition on metals were 51% off, mostly too high, which misses, and is no better than guessing one value for all (rev-vdW-DF2 was 50% off, and misses). The worst was four times too high, in a perfect layer that left its fragments no free site, and 3 more layers gave no value. The 10 chances that a precursor reacts at a collision were 4.2 decades off, too high in 8, which misses, and is no better than guessing one value for all (rev-vdW-DF2 was 4.0 decades off, too high in 8, and misses). About half of those references are our estimates from the dose that saturates a face, whereas the calculation is for its best site. The 12 chances that H₂ or CH₄ reacts at a collision with a metal were 1.6 decades off, too high in 12, which passes (rev-vdW-DF2 was 1.0 decades off, too high in 10, and passes). The 43 full layers' densities were 27% off, which misses. On metals the outcome was right for 42 of 43 molecules that react on heating, and 18 of 27 that leave whole, which misses. Another 5 of its slowest cases hadn't ended. No rate was checked for a precursor of Mo, Ru or Hf, on a native oxide, or for any precursor on a layer. The SiO₂ slab isn't in its lowest form. The values here count from the slab as it was prepared, unless they say otherwise.", "definitions": "Energies are electronic ones, in eV, with no zero-point term. A binding energy, a top and a reaction energy count from the surface and the molecule apart, and are negative where they lie lower. A reaction's top is its highest saddle, or what stands in for one, and its products may lie higher still. Its barrier is that top above the whole molecule's bound state, as it's given. No barrier was searched between that state and the gas or a path's start, so the desorption barrier is taken as the binding's size. A reaction's values are those of the site where its path was followed, and its product may lie lower at another. A table of the fastest reaction's rates takes each method's own fastest at each temperature. But on a layer each reaction's way in from the gas was followed too, and gives the top where it's the harder step. A layer's loss counts from the intact layer, with any co-reactant apart. It's that of one of the better-held molecules, so a weaker one may go sooner, and the last ones later. A method that has no value for it is given r²SCAN+rVV10's in the fates. Those and the uptakes are a freshly dosed layer's, before any co-reactant. A star marks what is bound to the surface, and ·H a molecule or ligand that has taken up a hydrogen.", "rates": {"about": "Rates are by transition-state theory, from each named method's energies on r²SCAN+rVV10's structures, with a value for each temperature. The spread is the range of the methods' logarithms. rev-vdW-DF2 and optB88-vdW are close kin, so their agreement shows little. Gases are ideal, with their translation, rigid rotation, symmetry number and spin. Calculated vibrations are r²SCAN+rVV10's harmonic ones, of the whole molecule and of the surface's light atoms that it engages. A small imaginary one counts as real, and any under 50 cm⁻¹ is raised to that. Vibrations from the clean face are r²SCAN+rVV10's harmonic ones for the same sort of state without the inhibitor, so they leave out any entropy that crowding takes. Estimated vibrations come from a rule of ours, which turns a gas's rigid motions into soft vibrations and is fitted to calculated ones, so their prefactors are only typical ones. On 919 calculated states, most of them outside that fit, it misses the free energy's thermal part by 12% on average (about 13-fold in a rate at 280 °C), and by far more with bulky ligands, so it's shifted to match a like calculated state where there is one. Every site is taken to cover 0.2 nm², to match the calculated one, to ignore its neighbours and to trap each molecule that strikes it while it's empty. Desorption follows from that by detailed balance. “At once” marks a constant over kT/h, about 10¹³ s⁻¹, where this theory fails and no spread is given. A reaction's rate is how fast an unreacted site is converted for good, if that were its only reaction. A product can fall back until its by-product leaves, or until a further step uses it up, which is assumed to take a second. Only the time that a site spends unreacted is counted, so a rate can exceed that step's. A layer's group that leaves as a molecule counts as lost only once it's in the gas. An H atom that splits off an arriving molecule on a metal is assumed not to return. The rate includes the wait for a molecule, so it can't exceed the collisions, and methods that all reach that limit may still differ on the barrier. Tunnelling, other conformers and a weakly bound molecule's free gliding are left out, so the spread isn't the whole error. These are single steps on an ideal face, and not rates of growth.", "celsius": [150, 250, 350], "pressures_Pa": {"precursor": 10, "inhibitor": 100, "co-reactant": 100}}, "surfaces": {"H-covered Ru": {"is": "Ru(0001), with a full layer of H in fcc hollows", "work_function_eV": {"r²SCAN+rVV10": 5.07}}, "SiO₂": {"is": "amorphous SiO₂ with 4.1 OH per nm²", "note": "This is one patch of 1.5 nm² of one glass, whose sites differ from each other and from other patches'. It has strained small rings, and hollows about 5 Å deep.", "slab's_band_edges_from_the_vacuum_eV": {"r²SCAN+rVV10": {"highest_filled": -8.15, "lowest_empty": -1.93}, "HSE06-D3(BJ)": {"highest_filled": -9.09, "lowest_empty": -1.75}}}}, "precursor_on_the_clean_surfaces": {"H-covered Ru": {"cell": "1.01 nm², 80 atoms before the gas, 3×3 k-points and 510 eV", "doubts": ["A ligand's leaving with one of the face's H wasn't among the sorts that were searched, and its top might be lower."], "whole_molecule": {"held_by": "no bond or hydrogen bond, going by distances", "shortest_distances_Å": {"its Cl to the face's Ru": 3.91}, "bader_charge_of_the_bound_molecule_e": -0.02, "binding_energy_eV": {"r²SCAN+rVV10": -0.5, "rev-vdW-DF2": -0.4, "optB88-vdW": -0.54, "spread": "0.14 eV (28%)"}, "vibrations": "calculated", "desorption": {"log10_prefactor_per_second_at_250_C": 16.1, "log10_rate_constant_per_second": {"r²SCAN+rVV10": [11.4, 12.3, 12.9], "rev-vdW-DF2": [12.6, "at once", "at once"], "optB88-vdW": [10.9, 11.9, 12.6], "spread": [1.7, null, null]}}}, "fastest_reaction_by_r²SCAN+rVV10_at_250_C": {"equation": "HfCl₄ → HfCl₃* + Cl*", "doubts": ["Some of these results are doubtful; see the notes after them."], "sort": "scission of its Hf–Cl bond", "lengths_at_its_top_Å": {"Hf–Cl, parting": 3.21}, "bader_charge_of_the_gas's_atoms_at_its_end_e": 0.05, "barrier_eV": {"r²SCAN+rVV10": 0.93, "rev-vdW-DF2": 1.04, "optB88-vdW": 1.12, "spread": "0.19 eV (20%)"}, "top_eV": {"r²SCAN+rVV10": 0.43, "rev-vdW-DF2": 0.64, "optB88-vdW": 0.58, "spread": "0.21 eV (49%)"}, "reaction_energy_eV": {"r²SCAN+rVV10": -0.26, "rev-vdW-DF2": -0.02, "optB88-vdW": -0.04, "spread": "0.24 eV (92%)"}, "vibrations": "calculated", "log10_prefactor_per_second_at_250_C": 11.8, "notes_on_the_results": {"doubts": ["By r²SCAN+rVV10 at 250 °C its product mostly falls back, so its rate rests on the assumed further step, and would be higher if that is quicker, as when its parts move apart on the metal or one of them desorbs.", "Its reaction energy is that of a lower form of the product, to which no way was calculated."]}}, "log10_rate_of_the_fastest_reaction_per_site_per_second": {"r²SCAN+rVV10": [-11.1, -11.5, -11.7], "rev-vdW-DF2": [-14.0, -13.8, -13.6], "optB88-vdW": [-13.7, -13.6, -13.5], "spread": [2.9, 1.9]}}, "SiO₂": {"cell": "1.45 nm², 101 atoms before the gas, 1×1 k-points and 540 eV", "whole_molecule": {"held_by": "2 bonds between its Hf and the face's O and 2 hydrogen bonds between its Cl and the face's H", "shortest_distances_Å": {"its Hf to the face's O": 2.32, "its Cl to the face's H": 2.36}, "its_most_stretched_bond": "Hf–Cl, by 6%", "bader_charge_of_the_bound_molecule_e": -0.04, "binding_energy_eV": {"r²SCAN+rVV10": -1.32, "rev-vdW-DF2": -1.03, "optB88-vdW": -1.28, "HSE06-D3(BJ)": -1.36, "ωB97M-V": -1.44, "spread": "0.41 eV (31%)"}, "vibrations": "calculated", "desorption": {"log10_prefactor_per_second_at_250_C": 17.4, "log10_rate_constant_per_second": {"r²SCAN+rVV10": [3.0, 5.7, 7.6], "rev-vdW-DF2": [6.4, 8.5, 9.9], "optB88-vdW": [6.2, 8.0], "HSE06-D3(BJ)": [2.5, 5.4, 7.3], "ωB97M-V": [4.6, 6.7]}}}, "fastest_reaction_by_r²SCAN+rVV10_at_250_C": {"equation": "O–H* + HfCl₄ → O–HfCl₃* + HCl", "sort": "exchange of its Cl with the face's O–H", "lengths_at_its_top_Å": {"O–H, parting": 1.39, "H–Cl, forming": 1.43, "Hf–O, forming": 2.1}, "barrier_eV": {"r²SCAN+rVV10": 0.59, "rev-vdW-DF2": 0.57, "optB88-vdW": 0.59, "HSE06-D3(BJ)": 0.63, "ωB97M-V": 0.72, "spread": "0.15 eV (25%)"}, "top_eV": {"r²SCAN+rVV10": -0.73, "rev-vdW-DF2": -0.47, "optB88-vdW": -0.69, "HSE06-D3(BJ)": -0.73, "ωB97M-V": -0.72, "spread": "0.26 eV (36%)"}, "reaction_energy_with_the_by_product_in_the_gas_eV": {"r²SCAN+rVV10": -0.56, "rev-vdW-DF2": -0.43, "optB88-vdW": -0.59, "HSE06-D3(BJ)": -0.66, "ωB97M-V": -0.67, "spread": "0.24 eV (43%)"}, "desorption_barrier_of_the_by_product_eV": {"r²SCAN+rVV10": 0.5, "rev-vdW-DF2": 0.4, "optB88-vdW": 0.49, "HSE06-D3(BJ)": 0.43, "ωB97M-V": 0.49, "spread": "0.10 eV (20%)"}, "vibrations": "calculated", "log10_prefactor_per_second_at_250_C": 12.5}, "log10_rate_of_the_fastest_reaction_per_site_per_second": {"r²SCAN+rVV10": [4.2, 4.1, 4.0], "rev-vdW-DF2": [4.1, 3.7, 3.1], "optB88-vdW": [4.2, 4.1, 4.0], "HSE06-D3(BJ)": [4.2, 4.1, 4.0], "ωB97M-V": [4.1, 4.1, 4.0], "spread": [0.1, 0.4, 0.9]}}}, "inhibitor_on_the_clean_surfaces": {"H-covered Ru": {"cell": "1.01 nm², 80 atoms before the gas, 3×3 k-points and 510 eV", "doubts": ["A ligand's leaving with one of the face's H wasn't among the sorts that were searched, and its top might be lower."], "whole_molecule": {"held_by": "no bond or hydrogen bond, going by distances", "shortest_distances_Å": {"its H to the face's Ru": 2.95}, "bader_charge_of_the_bound_molecule_e": 0.04, "binding_energy_eV": {"r²SCAN+rVV10": -0.71, "rev-vdW-DF2": -0.61, "optB88-vdW": -0.77, "spread": "0.16 eV (23%)"}, "vibrations": "calculated", "desorption": {"log10_prefactor_per_second_at_250_C": 16.9, "log10_rate_constant_per_second": {"r²SCAN+rVV10": [9.6, 11.0, 11.9], "rev-vdW-DF2": [10.8, 11.9, 12.7], "optB88-vdW": [8.8, 10.4, 11.4], "spread": [2.0, 1.5, 1.3]}}}, "fastest_reaction_by_r²SCAN+rVV10_at_250_C": {"equation": "SiMe₃(NMe₂) → C₅H₁₄NSi* + H*, by C–H scission", "doubts": ["Some of these results are doubtful; see the notes after them."], "sort": "scission of one of its C–H bonds", "lengths_at_its_top_Å": {"C–H, parting": 2.31}, "bader_charge_of_the_gas's_atoms_at_its_end_e": 0.4, "barrier_eV": {"r²SCAN+rVV10": 1.38, "rev-vdW-DF2": 1.33, "optB88-vdW": 1.41, "spread": "0.08 eV (6%)"}, "top_eV": {"r²SCAN+rVV10": 0.67, "rev-vdW-DF2": 0.72, "optB88-vdW": 0.64, "spread": "0.08 eV (12%)"}, "reaction_energy_eV": {"r²SCAN+rVV10": 0.39, "rev-vdW-DF2": 0.46, "optB88-vdW": 0.39, "spread": "0.07 eV (18%)"}, "vibrations": "calculated", "log10_prefactor_per_second_at_250_C": 12.1, "notes_on_the_results": {"doubts": ["By r²SCAN+rVV10 at 250 °C its H could return within a second, so its rate holds only if that H is carried off.", "Its saddle is very loose, or another motion's."]}}, "log10_rate_of_the_fastest_reaction_per_site_per_second": {"r²SCAN+rVV10": [-7.5, -6.1, -5.0], "rev-vdW-DF2": [-8.1, -6.5, -5.4], "optB88-vdW": [-7.1, -5.7, -4.8], "spread": [1.0, 0.8, 0.6]}, "other_reactions": [{"equation": "SiMe₃(NMe₂) → SiMe₃* + NMe₂*", "r²SCAN+rVV10": {"top_eV": 1.65, "reaction_energy_eV": 0.7}, "notes_on_the_results": {"doubts": ["At 250 °C its product mostly falls back."]}}]}, "SiO₂": {"cell": "1.45 nm², 101 atoms before the gas, 1×1 k-points and 540 eV", "whole_molecule": {"held_by": "1 hydrogen bond between its N and the face's H", "shortest_distances_Å": {"its N to the face's H": 1.61}, "its_most_stretched_bond": "Si–N, by 3%", "bader_charge_of_the_bound_molecule_e": 0.12, "binding_energy_eV": {"r²SCAN+rVV10": -1.08, "rev-vdW-DF2": -1.06, "optB88-vdW": -1.3, "HSE06-D3(BJ)": -1.18, "ωB97M-V": -1.06, "spread": "0.24 eV (22%)"}, "vibrations": "calculated", "desorption": {"log10_prefactor_per_second_at_250_C": 18.4, "log10_rate_constant_per_second": {"r²SCAN+rVV10": [6.5, 8.8, 10.3], "rev-vdW-DF2": [9.0, 10.5], "optB88-vdW": [4.0, 6.7, 8.6], "HSE06-D3(BJ)": [5.4, 9.6], "ωB97M-V": [6.9, 9.1, 10.6]}}}, "fastest_reaction_by_r²SCAN+rVV10_at_250_C": {"equation": "O–H* + SiMe₃(NMe₂) → O–SiMe₃* + HNMe₂", "doubts": ["Some of these results are doubtful; see the notes after them."], "sort": "exchange of its NMe₂ with the face's O–H", "lengths_at_its_top_Å": {"O–H, parting": 2.16, "H–N, forming": 1.02, "Si–O, forming": 1.93}, "barrier_eV": {"r²SCAN+rVV10": 0.45, "rev-vdW-DF2": 0.48, "optB88-vdW": 0.43, "HSE06-D3(BJ)": 0.54, "ωB97M-V": 0.38, "spread": "0.16 eV (36%)"}, "top_eV": {"r²SCAN+rVV10": -0.64, "rev-vdW-DF2": -0.59, "optB88-vdW": -0.87, "HSE06-D3(BJ)": -0.64, "ωB97M-V": -0.68, "spread": "0.28 eV (44%)"}, "reaction_energy_with_the_by_product_in_the_gas_eV": {"r²SCAN+rVV10": -0.99, "rev-vdW-DF2": -0.92, "optB88-vdW": -1.02, "HSE06-D3(BJ)": -1.01, "ωB97M-V": -1.0, "spread": "0.10 eV (10%)"}, "desorption_barrier_of_the_by_product_eV": {"r²SCAN+rVV10": 0.51, "rev-vdW-DF2": 0.47, "optB88-vdW": 0.66, "HSE06-D3(BJ)": 0.54, "ωB97M-V": 0.54, "spread": "0.19 eV (37%)"}, "vibrations": "calculated", "log10_prefactor_per_second_at_250_C": 12.1, "notes_on_the_results": {"doubts": ["An approximate top stands in for its transition state, so its rate is rough.", "Its top is a saddle that a separate search of ours found, and wasn't converged again here."]}}, "log10_rate_of_the_fastest_reaction_per_site_per_second": {"r²SCAN+rVV10": [4.4, 3.3, 2.6], "rev-vdW-DF2": [3.8, 2.8, 2.2], "optB88-vdW": [5.2, 5.1, 4.4], "HSE06-D3(BJ)": [4.1, 3.3, 2.6], "ωB97M-V": [4.8, 3.7, 2.9], "spread": [1.4, 2.2]}}}, "inhibitor_layers": {"H-covered Ru": {"no_layer": "No layer was built, since by r²SCAN+rVV10 the whole molecule leaves within a second even at 100 °C, and no reaction that was found would leave a lasting product within an hour at 1 kPa and up to 400 °C."}, "SiO₂": {"form": "a layer of SiC₃H₉ from SiMe₃(NMe₂), held by Si–O bonds, in place of some of the face's H (SiMe₃(NMe₂) + H* → SiC₃H₉* + C₂H₇N)", "molecules_in_the_cell": 4, "molecules_per_nm2": 2.8, "height_Å": 3.1, "bonds_to_the_face": {"Si–O": {"for_each_molecule": 1.0, "mean_Å": 1.67}}, "share_of_the_face_hidden_from_above": 0.79, "widest_opening_from_above_Å": 3.2, "widest_opening_with_one_missing_Å": 5.1, "face's_protons_left_in_the_cell": {"O–H": 2}, "energy_of_adding_the_first_eV": {"r²SCAN+rVV10": -1.06, "rev-vdW-DF2": -0.97, "optB88-vdW": -1.11, "HSE06-D3(BJ)": -1.12, "ωB97M-V": -1.06, "spread": "0.15 eV (14%)"}, "loss_by_heat": {"equation": "C₃H₉OSi* + H* → C₃H₁₀OSi", "doubts": ["Some of these results are doubtful; see the notes after them."], "top_eV": {"r²SCAN+rVV10": 1.49, "rev-vdW-DF2": 1.39, "optB88-vdW": 1.46, "HSE06-D3(BJ)": 1.59, "ωB97M-V": 1.52, "spread": "0.20 eV (13%)"}, "reaction_energy_with_the_by_product_in_the_gas_eV": {"r²SCAN+rVV10": 2.16, "rev-vdW-DF2": 1.95, "optB88-vdW": 2.21, "HSE06-D3(BJ)": 2.31, "ωB97M-V": 2.17, "spread": "0.36 eV (17%)"}, "vibrations": "calculated and estimated", "log10_rate_per_molecule_per_second": {"r²SCAN+rVV10": [-5.6, -1.4, 1.1], "rev-vdW-DF2": [-3.7, -0.4, 1.9], "optB88-vdW": [-6.0, -1.5, 1.2], "HSE06-D3(BJ)": [-7.2, -2.5, 0.2], "ωB97M-V": [-5.7, -1.7, 0.8], "spread": [2.1, 1.7]}, "notes_on_the_results": {"doubts": ["Its top has no imaginary vibration among the atoms that were moved, so it's very flat, or needs more of the face to move.", "A path with a saddle 0.28 eV lower was passed over, for its poorer product or its other stages.", "The step C₃H₉OSi* + H* → C₃H₁₀OSi uses up a cell's 2 remaining acidic H, so by itself it can take at most 2 of its 4 molecules, and only thins the layer.", "The layer is crowded, in that its weakest molecule gains 0.4 eV less than a lone one in r²SCAN+rVV10. Any one molecule's loss can relieve that, so a fast loss may only thin the layer."]}}, "loss_by_H₂O": {"equation": "C₃H₉Si* + H₂O → C₃H₁₀OSi + H*", "doubts": ["Some of these results are doubtful; see the notes after them."], "top_eV": {"rev-vdW-DF2": 1.15, "ωB97M-V": 1.22}, "reaction_energy_with_the_by_product_in_the_gas_eV": {"rev-vdW-DF2": 0.29, "optB88-vdW": 0.51, "HSE06-D3(BJ)": 0.46, "ωB97M-V": 0.45}, "vibrations": "calculated", "log10_rate_per_molecule_per_second": {"rev-vdW-DF2": [-12.5, -9.8], "HSE06-D3(BJ)": [-14.0, -11.0, -9.0], "ωB97M-V": [-13.4, -10.5, -8.6]}, "notes_on_the_results": {"doubts": ["The layer is crowded, in that its weakest molecule gains 0.4 eV less than a lone one in r²SCAN+rVV10. Any one molecule's loss can relieve that, so a fast loss may only thin the layer."]}}}}, "precursor_on_a_full_layer": {"SiO₂": {"note": "These take the layer as given, though r²SCAN+rVV10 doesn't show it to stay at 350 °C.", "cell": "1.45 nm², with 149 atoms in the slab and its layer, 1×1 k-points and a cutoff of 540 eV", "whole_molecule": {"held_by": "no bond or hydrogen bond, going by distances", "shortest_distances_Å": {"its Hf to an inhibitor's C": 2.93}, "height_of_its_Hf_above_the_undisturbed_layer's_highest_heavy_atom_Å": 0.3, "bader_charge_of_the_bound_molecule_e": -0.02, "binding_energy_eV": {"r²SCAN+rVV10": -0.53, "rev-vdW-DF2": -0.39, "optB88-vdW": -0.66, "HSE06-D3(BJ)": -0.67, "ωB97M-V": -0.62, "spread": "0.28 eV (53%)"}, "vibrations": "estimated", "desorption": {"log10_prefactor_per_second_at_250_C": 16.5, "log10_rate_constant_per_second": {"r²SCAN+rVV10": [11.5, 12.5, 13.1], "rev-vdW-DF2": ["at once", "at once", "at once"], "optB88-vdW": [10.0, 11.3, 12.1], "HSE06-D3(BJ)": [9.8, 11.1, 12.0], "ωB97M-V": [10.4, 11.6, 12.4]}}}, "fastest_reaction_by_r²SCAN+rVV10_at_250_C": {"equation": "O–H* + HfCl₄ → O–HfCl₃* + HCl", "doubts": ["Some of these results are doubtful; see the notes after them."], "sort": "exchange of its Cl with the face's O–H", "lengths_at_its_top_Å": {"O–H, parting": 1.55, "H–Cl, forming": 1.36, "Hf–O, forming": 2.05}, "vibrations": "calculated and from the clean face and estimated", "log10_prefactor_per_second_at_250_C": 11.6, "notes_on_the_results": {"doubts": ["Its product is a lower form that another search met, perhaps at another place, and no path to that form was searched."]}}, "other_reactions": [{"equation": "O–[C₃H₉Si]* + HfCl₄ → O–HfCl₃* + [C₃H₉Si]Cl, where the inhibitor's group is in square brackets", "doubts": ["Some of these results are doubtful; see the notes after them."], "notes_on_the_results": {"doubts": ["Its saddle wasn't followed down to the reactants and the products.", "Its product is a lower form that another search met, perhaps at another place, and no path to that form was searched."]}}]}}, "precursor_on_a_layer_with_one_molecule_missing": {"SiO₂": {"note": "These take the layer as given, though r²SCAN+rVV10 doesn't show it to stay at 350 °C.", "cell": "1.45 nm², with 137 atoms in the slab and its layer, 1×1 k-points and a cutoff of 540 eV", "whole_molecule": {"held_by": "bonding of its Hf to the face's O", "shortest_distances_Å": {"its Hf to the face's O": 2.35}, "height_of_its_Hf_above_the_undisturbed_layer's_highest_heavy_atom_Å": -0.4, "bader_charge_of_the_bound_molecule_e": -0.06, "binding_energy_eV": {"r²SCAN+rVV10": -0.91, "rev-vdW-DF2": -0.67, "optB88-vdW": -0.95, "HSE06-D3(BJ)": -0.96, "ωB97M-V": -1.04, "spread": "0.37 eV (41%)"}, "vibrations": "estimated", "desorption": {"log10_prefactor_per_second_at_250_C": 17.4, "log10_rate_constant_per_second": {"r²SCAN+rVV10": [6.4, 8.5, 9.9], "rev-vdW-DF2": [9.2, 10.8, 11.9], "optB88-vdW": [5.9, 8.1, 9.6], "HSE06-D3(BJ)": [5.8, 8.0], "ωB97M-V": [4.8, 7.2, 8.8]}}}, "fastest_reaction_by_r²SCAN+rVV10_at_250_C": {"equation": "O–H* + HfCl₄ → O–HfCl₃* + HCl", "sort": "exchange of its Cl with the face's O–H", "lengths_at_its_top_Å": {"O–H, parting": 1.37, "H–Cl, forming": 1.45, "Hf–O, forming": 2.12}, "barrier_eV": {"r²SCAN+rVV10": 0.69, "rev-vdW-DF2": 0.6, "optB88-vdW": 0.62, "HSE06-D3(BJ)": 0.71, "ωB97M-V": 0.82, "spread": "0.22 eV (32%)"}, "top_eV": {"r²SCAN+rVV10": -0.22, "rev-vdW-DF2": -0.07, "optB88-vdW": -0.33, "HSE06-D3(BJ)": -0.25, "ωB97M-V": -0.23, "spread": "0.26 eV (118%)"}, "desorption_barrier_of_the_by_product_eV": {"r²SCAN+rVV10": 0.49, "rev-vdW-DF2": 0.39, "optB88-vdW": 0.46, "HSE06-D3(BJ)": 0.42, "ωB97M-V": 0.45, "spread": "0.10 eV (20%)"}, "vibrations": "calculated and from the clean face and estimated", "log10_prefactor_per_second_at_250_C": 13.1}, "log10_rate_of_the_fastest_reaction_per_site_per_second": {"r²SCAN+rVV10": [2.1, 1.7], "rev-vdW-DF2": [1.0, 0.7, 0.6], "optB88-vdW": [3.8, 3.1, 2.6], "HSE06-D3(BJ)": [3.1, 2.5, 2.0], "ωB97M-V": [2.8, 2.2, 1.8]}, "other_reactions": [{"equation": "O–[C₃H₉Si]* + HfCl₄ → O–HfCl₃* + [C₃H₉Si]Cl, where the inhibitor's group is in square brackets", "r²SCAN+rVV10": {"top_eV": 0.65}}]}}, "comparison": {"about": "These are calculated steps on ideal slabs, and no forecast of whether or where a film grows, even where the methods agree. A rule that we built on such steps called 22 of 50 published cases of selective deposition rightly (44%), where always saying “no selectivity” gets 25. What follows comes from the same states as the rates above. The precursor's uptake is how often an empty site gains it for at least a second. Where the bound molecule stays that long, every collision is assumed to count, less any that a calculated saddle before that state turns back. Otherwise it's the collisions times the chance of its likeliest reaction that leaves its central atom there. It has a range where a product can fall back or carry that atom off, or where the whole molecule, if it ignored its neighbours, would fill most sites but leaves within a second, as the further step that uses that state up takes a second or no time. Where r²SCAN+rVV10 has a by-product leave within that second, its calculated exit is the further step, and gives no range. By our own criterion the inhibitor stays where a lone molecule takes the layer's form within 100 s at 100 Pa, and then can't return to the gas within a second. A form that loses an H to a metal, or an acidic one to a bare metallic nitride's N or a metal's adsorbed O (whose hop to the metal is assumed), stays instead unless it's over 0.2 eV uphill in free energy, with that H adsorbed or gone as H₂ at 0.1 Pa, and always where we lack the H's energy. The layer is then taken to be complete, unless heat removes one of its molecules, or takes one over the top of a scission on a metal (other than a β hydrogen's), within a second, which may only thin it, and the precursor then has no rate. Nor has it where a form that wouldn't last crosses such a top, or loses one of two fragments other than H, sooner than it returns to the gas. Otherwise, where no form stays the surface is taken to be clean, though a few molecules may still break there, and where only another form does, whose layer wasn't calculated, the precursor has no rate. A layer is full by our own cut-off on what a further molecule gains, and a missing molecule's site is as it was before the inhibitor came. Further bonds, cross-links and reactions of a molecule's leftover ligands are left out, and only a few sorts of loss were searched. A form that has given off a by-product is assumed not to return, though on a hydroxylated oxide it might, by taking a neighbouring OH's proton.", "the_inhibitor's_fate": {"H-covered Ru": {"r²SCAN+rVV10": ["doesn't stay", "doesn't stay", "doesn't stay"], "rev-vdW-DF2": ["doesn't stay", "doesn't stay", "doesn't stay"], "optB88-vdW": ["doesn't stay", "doesn't stay", "doesn't stay"]}, "SiO₂": {"r²SCAN+rVV10": ["stays", "stays", "is thinned by heat"], "rev-vdW-DF2": ["stays", "stays", "is thinned by heat"], "optB88-vdW": ["stays", "stays", "is thinned by heat"], "HSE06-D3(BJ)": ["stays", "stays", "is thinned by heat"], "ωB97M-V": ["stays", "stays", "is thinned by heat"]}}, "log10_of_the_precursor's_uptake_on_H-covered Ru_over_that_on_SiO₂": {"without the inhibitor": {"r²SCAN+rVV10": ["-15.2 to -11.0", "-15.6 to -9.7", "-15.7 to -8.8"], "rev-vdW-DF2": ["-18.1 to -13.4", "-17.4 to -11.3", "-16.7 to -9.5"], "optB88-vdW": ["-17.9 to -12.7", "-17.7 to -11.1", "-17.5 to -10.0"], "spread": [2.9, 2.1, 1.8]}}, "at_250_C": {"the inhibitor": "By r²SCAN+rVV10, on H-covered Ru the inhibitor doesn't stay, and on SiO₂ it stays. On SiO₂ the inhibitor's own barrier is rough, as its top is no saddle. On SiO₂ heat removes a better-held molecule of the layer in very roughly 10^1 s (C₃H₉OSi* + H* → C₃H₁₀OSi, +2.2 eV), but that uses up the acidic H, and so only thins it. What that leaves can differ from the calculated gap. On SiO₂ one more molecule would still lower the free energy, by about 0.5 eV. On SiO₂ our full layer is denser than most measured trimethylsilyl layers on silica, so a real one may block far less.", "without the inhibitor": "By r²SCAN+rVV10, on H-covered Ru the precursor is taken up by reacting (HfCl₄ → HfCl₃* + Cl*), at under 10^-10 s⁻¹, or at about 10^-6 s⁻¹ if that product, which can fall back, is used up at once. On H-covered Ru every H is taken to stay, but some may leave as H₂ at this temperature, and the uptake at the freed atoms, which is left out, could be far faster and so overturn any lead of the other face's. On SiO₂ the precursor is taken up by reacting (O–H* + HfCl₄ → O–HfCl₃* + HCl), at about 10^4 s⁻¹. Its calculated uptake is at least tenfold faster on SiO₂ by all 3 methods."}}, "run_times": {"about": "Measured hours of all the calculations that this pair draws on, most of which other records share. A card is a GPU.", "programs": ["dft", "dft", "PET-MAD-S 1.6.0", "simple-dftd3 1.7"], "r²SCAN+rVV10": {"core_hours": 755.76}, "rev-vdW-DF2": {"core_hours": 41.07}, "optB88-vdW": {"core_hours": 45.3}, "HSE06-D3(BJ)": {"core_hours": 7.78, "card_hours": 0.2}, "ωB97M-V": {"core_hours": 23.59, "card_hours": 0.39}, "searches, and other runs": {"core_hours": 296.07, "card_hours": 0.14}}}